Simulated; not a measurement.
{"formula": "EuY3S6", "space_group": "P2_1/m", "property": "band gap", "method": {"name": "HSE06, without phonons or spin–orbit coupling", "program": "our DFT code", "known_error": "In our tests on three rock-salt chalcogenides of divalent europium, HSE06's gap was 1 to 1.5 eV narrower than the measured one, and we have no test on its other compounds."}, "notes": ["The least direct gap is taken within one spin.", "With divalent europium this gap depends on the code: VASP's is usually about 0.3 eV narrower than our DFT code's.", "HSE06's band edges were sought on its k-mesh, at points where the ground state's bands lie at or near their edges, and where its own levels pointed to a narrower gap. So a place that symmetry doesn't fix is usually taken from those bands, and is only rough.", "HSE06 with spin–orbit coupling isn't set up here for magnets.", "Coordinates of k are in the reciprocal axes of the conventional cell.", "The remaining notes are on the crystal's structure and ground state.", "r²SCAN puts Eu's filled 4f levels too high, which narrows the gap of a compound of divalent Eu or closes it, and its volume can be 5% too small.", "r²SCAN can choose the wrong magnetic order in a metal."], "caution": "The crystal's structure or ground state is in some doubt; see the notes after the results.", "values": {"band_gap_eV": 0.12, "gap_type": "indirect", "valence_top_at": "Γ", "conduction_bottom_at": "near k = (0, 0.42, 0.5)", "least_direct_gap_eV": 0.17, "least_direct_gap_at": "Γ", "band_gap_with_spin_orbit_eV": null}, "structure": {"cell": {"a": 11.052, "b": 3.99, "c": 11.365, "beta": 108.47}, "sites": [["Eu", "2e", 0.047, 0.25, 0.1909], ["Y", "2e", 0.1601, 0.25, 0.5844], ["Y", "2e", 0.4373, 0.25, 0.333], ["Y", "2e", 0.6815, 0.25, 0.0024], ["S", "2e", 0.1197, 0.25, 0.9607], ["S", "2e", 0.3967, 0.25, 0.5609], ["S", "2e", 0.4769, 0.25, 0.1124], ["S", "2e", 0.738, 0.25, 0.7727], ["S", "2e", 0.802, 0.25, 0.2507], ["S", "2e", 0.917, 0.25, 0.5931]], "relaxed_in": "r²SCAN", "starting_structure": "a guess, made by putting other elements into another crystal's structure, and relaxing or resizing it with learned potentials"}, "ground_state": {"method": "r²SCAN", "program": "our DFT code", "energy_above_hull_meV_per_atom": 34, "band_gap_eV": 0.0, "magnetic_order": "ferromagnetic", "kind_of_order_is_decided_in_this_method": false}, "notes_on_the_results": {"notes": ["Both edges belong to the majority spin.", "The remaining notes are on the crystal's structure and ground state.", "The magnetic order is undecided, since the lowest states are too close to rank with confidence."]}, "run_times": {"this_property": ["Our DFT code, HSE06 single point with band energies, 3 runs (20 atoms, 36 k-points, spin-polarised): from 87 s (bands at 5 k-points) to 2.2 min (bands at 10 k-points) on 32 vCPUs (Intel Xeon), summing to 5.8 min.", "Our DFT code, PBEsol+U single point (20 atoms, 8 k-points, spin-polarised): 36 s on 4 vCPUs (Intel Xeon).", "Our DFT code, PBEsol+U single point (20 atoms, 8 k-points, spin-polarised): 1.8 min on 16 vCPUs (Intel Xeon).", "Our DFT code, PBEsol+U search for the lowest filling of the orbitals (20 atoms, 8 k-points, spin-polarised, light settings): 9.2 min on 4 vCPUs (Intel Xeon).", "Our DFT code, PBEsol+U single point (20 atoms, 8 k-points, spin-polarised): 12 s on 4 vCPUs (Intel Xeon).", "Together these used 4.2 vCPU-hours."]}}